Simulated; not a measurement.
{"formula": "NaSbO3", "space_group": "R-3", "property": "lattice thermal conductivity", "of": {"temperature_K": 300}, "method": {"name": "the phonons' Boltzmann equation with three-phonon, four-phonon and isotope scattering, and wave-like tunnelling between branches, on forces from r²SCAN", "program": "The DFT code, phono3py 4.13 and FourPhonon 1.3, with our own scripts for the force constants", "known_error": "In our test of r²SCAN near 300 K on 44 crystals that are bonded in three dimensions, it lay typically 13% above single crystals' measured values and 50% above polycrystals', and one in ten was off by a factor of 2."}, "notes": ["The conductivity is a mean over directions, for the perfect lattice as it is at 0 K, whether or not that survives to this temperature.", "The force constants were fitted to the forces in 142 randomly displaced supercells, with Born charges found by perturbation theory with r²SCAN.", "The strongest bonds set the cubic forces' share, which says little of a loosely held atom.", "The carriers' medians are weighted by the heat that each mode carries, and that of the free path needn't be the product of the other two. These medians follow whichever modes still carry the heat, so more scattering can raise them.", "The carriers' speed along a direction is only its part that way, and the figures that name no direction are of the mean.", "Branches are counted from the lowest at each wavevector.", "The phonons' mesh has 1,089 wavevectors, and a listed mode's share of the heat is that of all its equivalent wavevectors together. The modes nearest Γ also stand for the longer waves that the mesh misses, so their shares, and those of the lowest frequencies, depend on the mesh.", "Tunnelling between branches is in the conductivity, and is left out of the shares of the heat and of the medians.", "Wavevectors q are in the reciprocal axes of the conventional cell.", "The values leave out spin–orbit coupling.", "The remaining notes are on the crystal's structure and ground state.", "The gap in r²SCAN is typically 20 to 30% too narrow, by our tests."], "caution": "The crystal's structure or ground state is in some doubt; see the notes after the results.", "values": {"conductivity_W_per_m_K": 9.0, "conductivity_by_axis_W_per_m_K": {"a": 12, "b": 12, "c": 3.1}, "isotopically_pure_conductivity_W_per_m_K": 9.1, "conductivity_in_100_nm_grains_W_per_m_K": 5.8, "conductivity_by_axis_within_one_100_nm_grain_W_per_m_K": {"a": 7.6, "b": 7.6, "c": 2.1}, "frequency_below_which_heat_is_carried_in_100_nm_grains_cm-1": {"50%": 87, "90%": 206}, "percent_of_heat_by_the_lowest_three_branches_in_100_nm_grains": 80, "lattice_thermal_diffusivity_mm2_per_s": 3.7, "isochoric_heat_capacity_MJ_per_m3_K": 2.42, "heat_carriers": {"median_free_path_nm": 40, "median_speed_km_per_s": 3.3, "median_lifetime_ps": 12, "percent_of_heat_capacity_that_carries_half_the_heat": 1.2}, "heat_carriers_along_the_best_direction": {"median_speed_km_per_s": 2.9, "median_lifetime_ps": 12, "percent_of_heat_capacity_that_carries_half_the_heat": 0.72}, "heat_carriers_along_the_worst_direction": {"median_speed_km_per_s": 2.0, "median_lifetime_ps": 14, "percent_of_heat_capacity_that_carries_half_the_heat": 0.31}, "frequency_below_which_heat_is_carried_cm-1": {"50%": 75, "90%": 165}, "percent_of_heat_by_frequency_cm-1": {"0 to 25": 6, "25 to 50": 27, "50 to 75": 17, "75 to 100": 21, "100 to 125": 14, "125 to 150": 3, "150 to 175": 3, "175 to 200": 2, "200 to 225": 2, "225 to 250": 1, "over 250": 5}, "percent_of_heat_by_branch": {"1": 17, "2": 30, "3": 39, "4": 2, "5": 1, "6": 2, "7 to 30": 8}, "modes_that_carry_the_most_heat": [{"branch": 3, "at": "q = (1/11, 0, 0)", "equivalent_wavevectors": 6, "frequency_cm-1": 44, "speed_km_per_s": 6.6, "lifetime_ps": 59, "percent_of_heat": 8.8}, {"branch": 2, "at": "q = (1/11, 0, 0)", "equivalent_wavevectors": 6, "frequency_cm-1": 23, "speed_km_per_s": 3.5, "lifetime_ps": 99, "percent_of_heat": 4.1}, {"branch": 3, "at": "q = (1/11, 1/11, 0)", "equivalent_wavevectors": 6, "frequency_cm-1": 75, "speed_km_per_s": 6.2, "lifetime_ps": 20, "percent_of_heat": 2.0}, {"branch": 3, "at": "q = (1/11, 0, 1/3)", "equivalent_wavevectors": 6, "frequency_cm-1": 49, "speed_km_per_s": 6.0, "lifetime_ps": 17, "percent_of_heat": 1.9}, {"branch": 3, "at": "q = (2/11, 0, 0)", "equivalent_wavevectors": 6, "frequency_cm-1": 87, "speed_km_per_s": 6.2, "lifetime_ps": 19, "percent_of_heat": 1.8}, {"branch": 3, "at": "q = (0, 1/11, 1/3)", "equivalent_wavevectors": 6, "frequency_cm-1": 47, "speed_km_per_s": 5.8, "lifetime_ps": 16, "percent_of_heat": 1.7}, {"branch": 2, "at": "q = (1/11, 1/11, 0)", "equivalent_wavevectors": 6, "frequency_cm-1": 40, "speed_km_per_s": 3.4, "lifetime_ps": 51, "percent_of_heat": 1.6}, {"branch": 2, "at": "q = (2/11, −1/11, 1/3)", "equivalent_wavevectors": 6, "frequency_cm-1": 40, "speed_km_per_s": 3.3, "lifetime_ps": 57, "percent_of_heat": 1.6}], "heat_capacity_weighted_anharmonic_linewidth_percent_of_frequency": 1.3, "cubic_forces_at_classical_thermal_displacements_percent_of_harmonic": 14, "four_phonon_percent_of_heat_carrying_phonons_scattering": 7, "tunnelling_percent_of_conductivity": 2}, "structure": {"cell": {"a": 5.313, "c": 15.901}, "sites": [["Na", "6c", 0, 0, 0.1396], ["Sb", "6c", 0, 0, 0.3393], ["O", "18f", 0.0102, 0.3881, 0.9295]], "relaxed_in": "r²SCAN", "starting_structure": "a measured one from the Crystallography Open Database"}, "ground_state": {"method": "r²SCAN", "program": "dft", "energy_above_hull_meV_per_atom": 0, "magnetic_order": "none"}, "notes_on_the_results": {"notes": ["The conductivity would be 8% higher without four-phonon scattering, and 1% lower in the relaxation-time approximation.", "Our own correction for the longest sound waves, which phono3py's mesh samples poorly, gives 10% of the conductivity.", "The grains' walls are taken to scatter every phonon. The conductivity in grains includes 0.21 W/(m K) of tunnelling, which was calculated again with the walls' scattering added to the modes' widths. The values by axis within one grain include tunnelling.", "By the fitted force constants, the lowest optical mode at Γ is 157 cm⁻¹, moving the atoms mostly along c, with 79% of its kinetic energy on Sb and 17% on Na; and the lowest mode of the waves that double the cell, at q = (0, 0, 3/2), is 48 cm⁻¹, moving the atoms mostly perpendicular to c, with 71% of its kinetic energy on Sb and 25% on O. A mode can be low because its atoms are heavy, so these shares needn't show which atom is held most loosely.", "A separate calculation of its harmonic spectrum, by frozen waves, found no imaginary mode at its own wavevectors.", "The remaining notes are on the crystal's structure and ground state.", "Learned potentials relaxed some other structures of this formula and put them higher, and DFT didn't calculate them, so one may still be lower."]}, "run_times": {"this_property": ["Drawing of randomly displaced supercells: 2 s on 4 vCPUs (AMD EPYC).", "r²SCAN single point, 144 runs: from 7 s (30 atoms, 2×2×2 k-mesh) to 27 s (50 atoms, 2×2×2 k-mesh) on 4 vCPUs (AMD EPYC), summing to 34 min.", "r²SCAN single point, 2 runs (50 atoms, 12 k-points): 8 to 10 s each on 16 vCPUs (AMD EPYC).", "r²SCAN DFPT permittivity and Born charges with their ground state (10 atoms, 81 k-points, further k-points of its own for the field's response): 9 s on 16 vCPUs (AMD EPYC).", "phono3py and FourPhonon, phonon Boltzmann transport with three-phonon scattering and randomly sampled four-phonon processes, after a fit of force constants to given forces (10 atoms, 1,089 three-phonon q-points): 6.3 min on 16 vCPUs (AMD EPYC).", "Together these used 4.1 vCPU-hours."]}}